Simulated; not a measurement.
{"formula": "CrPd6Cu2", "space_group": "C2/m", "property": "altermagnetism and spin splitting", "method": {"name": "r²SCAN", "program": "dft", "known_error": "Its classing of a given order agreed with a second analysis for all 137 antiferromagnets in our tests, so it is as sure as the calculated order and structure."}, "notes": ["The remaining notes are on the crystal's structure and ground state.", "r²SCAN puts the magnetic metals Cr, Fe and Co too low in energy beside many of their compounds, so one that has been made can seem unstable, most of all where that element is among its competing phases.", "A non-collinear magnetic order, of which none was calculated, may be lower.", "r²SCAN can give a metal moments that are too large, or that the real one lacks, and can choose the wrong order."], "structure": {"cell": {"a": 8.454, "b": 3.901, "c": 8.043, "beta": 106.46}, "sites": [["Cr", "2a", 0, 0, 0], ["Pd", "4i", 0.0014, 0, 0.3222], ["Pd", "4i", 0.333, 0, 0.444], ["Pd", "4i", 0.3357, 0, 0.1061], ["Cu", "4i", 0.328, 0, 0.774]], "relaxed_in": "r²SCAN", "starting_structure": "a calculated one from the Alexandria database"}, "values": {"is_altermagnet": false, "largest_spin_moment_within_a_sphere_μB": 3.14}, "ground_state": {"method": "r²SCAN", "program": "dft", "energy_above_hull_meV_per_atom": 24, "magnetic_order": "antiferromagnetic"}, "notes_on_the_results": {"notes": ["In the calculated order, spins are opposed in all of the Cr–Cr pairs at 3.90 Å and in half at 4.66 Å. The real crystal's pattern can be another.", "It isn't an altermagnet, since a translation takes one spin's atoms to the other's, which makes the two spins' bands the same at every k-point. None of the orders that were searched is one."]}}